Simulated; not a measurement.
{"material": "amorphous Si₀.₈Zr₀.₂O₂ on Ga₂AsSb", "family": "amorphous insulators on silicon, germanium and other cubic channels", "design": {"channel": "Ga2AsSb", "host": "Si", "guest": "Zr", "share": 0.2, "nitrogen": 0}, "what": "one periodic stack of amorphous Si₀.₈Zr₀.₂O₂ and Ga₂AsSb(001), with two interfaces", "formula": "Ga48Zr10As20O112Sb20Si40", "method": "A stack is periodic, with two abrupt interfaces on Ga₂AsSb(001), and has no native oxide, interlayer, hydrogen or fixed charge. Both of the channel's faces end in Ga. The insulator has just enough extra anions to take the electrons of the faces' cut bonds. The channel is an unstrained, ordered cell of eight atoms, and not a random alloy. The insulator was melted and quenched between the faces by the learned potential PET-MAD, with every mass set to 25 u, under restraints that keep the channel whole, its back bonds free of anions, the anions apart and the film unpolarised. Then r²SCAN relaxed it for up to about eight steps at one k-point, with the channel's inner planes held, and lined up the two sides by the potentials at their atoms. The insulator's edges are medians over 6 cells of the glass alone, which PET-MAD quenched and r²SCAN relaxed. They are from PBE0 with 1/ε∞ of exact exchange, in one snapshot of PET-MAD's zero-point and 300 K vibrations. The channel's edges are HSE06's at r²SCAN's lattice, with the valence edge raised as spin–orbit coupling raises r²SCAN's. The code is our DFT code, but for the channel's lattice and spin–orbit shift and the glass's ε∞, which are VASP's.", "check_against_measurements": {"summary": "This method failed its check, against internal photoemission from one group on 12 channels and photoemission from seven groups on silicon. Between channels, a change in the insulator's conduction edge over the channel's valence edge was 0.68 eV off (root mean square), where 0.5 was allowed and predicting no change gives 0.70. A change of insulator was 0.69 eV off for electrons, against 0.64, and 0.87 for holes, against 0.92. Without silica, both were about twice as far off as predicting no change. Against internal photoemission, the conduction edges of insulators other than silica lay 0.5 eV too low on silicon, on average, and 0.5 eV too high on germanium. Barriers for holes were 0.7 eV too high on average, and Al₂O₃'s and HfO₂'s on silicon 0.9 to 2.3 eV too high. Nine of the alloy channels weren't compared, SiGe among them. The channel's gap, which the barrier for electrons subtracts, is unchecked, as are the density, the permittivity and the bonds.", "properties": {}}, "caveats": ["The potential feels no long-range field, and it sets where the ions near the interface end up, and so the interface's dipole. Melting eight pairs again in r²SCAN moved their mean barriers by up to 0.7 eV, and the standard errors leave that out.", "A stack has a gap if r²SCAN gives it over 0.3 eV at its one k-point. The others are averaged in, and the mean is unsound if they are the majority.", "By our own rule, a cell is partly crystallised if its cations' strongest Bragg peak is over half a perfect crystal's. Glassy ones have 0.15 to 0.4 of it, and some lie between.", "The hybrid's gaps of these glasses can miss those of real films by about 2 eV either way. Silica's is 9.9 eV against a measured 8.9 (Afanas'ev and Stesmans, 2000)."], "this_stack": {"electron_barrier_ev": 4.369, "hole_barrier_ev": 4.207, "r2scan_gap_at_one_k_point_ev": 1.303}, "mean_of_all_stacks": {"electron_barrier_ev": 3.943, "hole_barrier_ev": 4.633, "percent_with_a_gap": 100.0}, "partly_crystallised": false, "strongest_bragg_peak_of_the_cations": 0.192, "mean_atom_of_the_channel_faces": {"bonds_to_insulator_anions": 1.938, "bonds_to_insulator_cations": 0.125, "bonds_along_the_face": 0.0, "share_with_under_four_bonds": 0.125}, "largest_force_left_ev_angstrom": 0.055, "quench_ps": 13.8, "structure_from_learned_potential": {"lattice_angstrom": [[11.814, 0.0, 0.0], [0.0, 11.814, 0.0], [0.0, 0.0, 33.629]], "sites_fractional": [["Ga", 0.9901, 0.983, 0.4413], ["Ga", 0.2878, 0.2751, 0.4418], ["Ga", 0.0338, 0.505, 0.4408], ["Ga", 0.2256, 0.7444, 0.4399], ["Ga", 0.5293, 0.012, 0.4399], ["Ga", 0.7105, 0.2283, 0.441], ["Ga", 0.4801, 0.4884, 0.4285], ["Ga", 0.7859, 0.7933, 0.4299], ["As", 0.1415, 0.3776, 0.3971], ["Sb", 0.3788, 0.1202, 0.3965], ["As", 0.1171, 0.873, 0.3957], ["Sb", 0.3655, 0.6386, 0.3917], ["As", 0.6226, 0.3718, 0.3942], ["Sb", 0.8735, 0.1294, 0.3985], ["As", 0.6334, 0.8831, 0.3932], ["Sb", 0.8782, 0.6151, 0.398], ["Ga", 0.0129, 0.2505, 0.354], ["Ga", 0.2381, 0.0006, 0.3527], ["Ga", 0.0064, 0.7469, 0.3516], ["Ga", 0.2408, 0.5035, 0.3498], ["Ga", 0.5065, 0.2469, 0.3512], ["Ga", 0.7492, 0.0085, 0.3503], ["Ga", 0.515, 0.7534, 0.351], ["Ga", 0.7378, 0.4981, 0.3517], ["As", 0.125, 0.125, 0.3074], ["Sb", 0.375, 0.375, 0.3074], ["As", 0.125, 0.625, 0.3074], ["Sb", 0.375, 0.875, 0.3074], ["As", 0.625, 0.125, 0.3074], ["Sb", 0.875, 0.375, 0.3074], ["As", 0.625, 0.625, 0.3074], ["Sb", 0.875, 0.875, 0.3074], ["Ga", 0.0087, 0.0, 0.2635], ["Ga", 0.2413, 0.25, 0.2635], ["Ga", 0.0087, 0.5, 0.2635], ["Ga", 0.2413, 0.75, 0.2635], ["Ga", 0.5087, 0.0, 0.2635], ["Ga", 0.7413, 0.25, 0.2635], ["Ga", 0.5087, 0.5, 0.2635], ["Ga", 0.7413, 0.75, 0.2635], ["As", 0.125, 0.375, 0.2196], ["Sb", 0.375, 0.125, 0.2196], ["As", 0.125, 0.875, 0.2196], ["Sb", 0.375, 0.625, 0.2196], ["As", 0.625, 0.375, 0.2196], ["Sb", 0.875, 0.125, 0.2196], ["As", 0.625, 0.875, 0.2196], ["Sb", 0.875, 0.625, 0.2196], ["Ga", 0.0087, 0.25, 0.1756], ["Ga", 0.2413, 0.0, 0.1756], ["Ga", 0.0087, 0.75, 0.1756], ["Ga", 0.2413, 0.5, 0.1756], ["Ga", 0.5087, 0.25, 0.1756], ["Ga", 0.7413, 0.0, 0.1756], ["Ga", 0.5087, 0.75, 0.1756], ["Ga", 0.7413, 0.5, 0.1756], ["As", 0.125, 0.125, 0.1317], ["Sb", 0.375, 0.375, 0.1317], ["As", 0.125, 0.625, 0.1317], ["Sb", 0.375, 0.875, 0.1317], ["As", 0.625, 0.125, 0.1317], ["Sb", 0.875, 0.375, 0.1317], ["As", 0.625, 0.625, 0.1317], ["Sb", 0.875, 0.875, 0.1317], ["Ga", 0.0111, 0.0013, 0.0853], ["Ga", 0.2438, 0.2424, 0.0867], ["Ga", 0.001, 0.5061, 0.0885], ["Ga", 0.2348, 0.7541, 0.0901], ["Ga", 0.507, 0.01, 0.0892], ["Ga", 0.7398, 0.2525, 0.085], ["Ga", 0.512, 0.4968, 0.0904], ["Ga", 0.7434, 0.7532, 0.0888], ["As", 0.1179, 0.3734, 0.0479], ["Sb", 0.3853, 0.1276, 0.0397], ["As", 0.1429, 0.8814, 0.0422], ["Sb", 0.3677, 0.6187, 0.053], ["As", 0.622, 0.3913, 0.0414], ["Sb", 0.873, 0.1251, 0.0381], ["As", 0.6374, 0.8968, 0.0494], ["Sb", 0.8725, 0.6331, 0.0429], ["Ga", 0.9876, 0.2819, 0.0006], ["Ga", 0.3113, 0.9539, 0.9969], ["Ga", 0.0371, 0.7386, 0.0055], ["Ga", 0.2375, 0.498, 0.0083], ["Ga", 0.4893, 0.2895, 0.9968], ["Ga", 0.7548, 0.9869, 0.9919], ["Ga", 0.5052, 0.7641, 0.0242], ["Ga", 0.6921, 0.5615, 0.0023], ["O", 0.923, 0.9381, 0.5421], ["O", 0.1844, 0.4541, 0.9523], ["O", 0.7702, 0.7764, 0.5292], ["Si", 0.3313, 0.3707, 0.5794], ["Si", 0.9909, 0.5558, 0.6524], ["Zr", 0.1704, 0.6644, 0.7251], ["O", 0.5258, 0.8708, 0.8122], ["O", 0.9608, 0.7712, 0.8203], ["O", 0.6232, 0.1165, 0.4591], ["O", 0.7837, 0.2626, 0.623], ["Si", 0.6679, 0.2783, 0.5975], ["Si", 0.6821, 0.7392, 0.5646], ["O", 0.917, 0.2318, 0.5395], ["Si", 0.4668, 0.8985, 0.5815], ["O", 0.2738, 0.804, 0.4852], ["O", 0.839, 0.5676, 0.8004], ["O", 0.7361, 0.3126, 0.9039], ["O", 0.6648, 0.1699, 0.7241], ["O", 0.1505, 0.1622, 0.6692], ["O", 0.0989, 0.2592, 0.8157], ["Si", 0.1714, 0.5549, 0.5873], ["O", 0.7881, 0.2955, 0.4797], ["O", 0.719, 0.7901, 0.6807], ["Si", 0.3441, 0.1819, 0.7705], ["Si", 0.0645, 0.3899, 0.8219], ["Si", 0.6744, 0.041, 0.738], ["O", 0.6809, 0.7318, 0.828], ["O", 0.2044, 0.4196, 0.5862], ["Si", 0.5796, 0.993, 0.8227], ["O", 0.824, 0.7395, 0.9089], ["O", 0.3603, 0.2498, 0.8144], ["O", 0.2467, 0.7555, 0.6851], ["Zr", 0.5617, 0.3026, 0.7306], ["O", 0.9856, 0.7306, 0.5155], ["Si", 0.2421, 0.1117, 0.9201], ["O", 0.9386, 0.2265, 0.6766], ["Zr", 0.8821, 0.4086, 0.9079], ["O", 0.2782, 0.3503, 0.6673], ["O", 0.2959, 0.5889, 0.7543], ["O", 0.426, 0.8277, 0.6194], ["O", 0.4076, 0.5835, 0.9353], ["O", 0.2197, 0.2319, 0.944], ["O", 0.1259, 0.6362, 0.4614], ["Si", 0.0207, 0.1236, 0.6614], ["Si", 0.6628, 0.4749, 0.5523], ["O", 0.8, 0.0033, 0.7259], ["O", 0.0031, 0.4321, 0.7802], ["O", 0.7601, 0.5427, 0.9537], ["O", 0.5922, 0.9464, 0.7161], ["O", 0.994, 0.507, 0.4933], ["Si", 0.1102, 0.5751, 0.9411], ["Si", 0.3556, 0.9054, 0.4985], ["O", 0.4742, 0.0711, 0.8332], ["O", 0.1465, 0.8549, 0.8853], ["O", 0.3704, 0.1507, 0.6563], ["Zr", 0.4759, 0.7408, 0.9362], ["Si", 0.4535, 0.4401, 0.5019], ["O", 0.2931, 0.0178, 0.9489], ["O", 0.4486, 0.4185, 0.7593], ["Si", 0.9256, 0.5355, 0.7658], ["O", 0.9884, 0.538, 0.9275], ["O", 0.7088, 0.5745, 0.6675], ["O", 0.0043, 0.648, 0.7575], ["O", 0.4127, 0.4315, 0.6123], ["O", 0.5616, 0.2118, 0.6162], ["O", 0.3791, 0.8876, 0.5452], ["Si", 0.6436, 0.9826, 0.9107], ["Zr", 0.989, 0.0905, 0.5573], ["O", 0.8775, 0.872, 0.4674], ["Si", 0.8912, 0.83, 0.5162], ["O", 0.8338, 0.8656, 0.9742], ["O", 0.4236, 0.5329, 0.857], ["O", 0.1513, 0.1075, 0.5468], ["O", 0.4711, 0.1753, 0.7542], ["O", 0.4115, 0.3633, 0.4616], ["O", 0.1767, 0.4682, 0.8267], ["O", 0.0153, 0.7644, 0.9526], ["O", 0.4734, 0.9105, 0.4745], ["O", 0.4983, 0.3466, 0.6797], ["O", 0.2637, 0.0763, 0.7835], ["Si", 0.0161, 0.7798, 0.7766], ["Si", 0.9337, 0.9908, 0.7291], ["O", 0.3483, 0.3825, 0.9052], ["Si", 0.6096, 0.8106, 0.7096], ["O", 0.2019, 0.227, 0.4821], ["Si", 0.3964, 0.4171, 0.6597], ["O", 0.4814, 0.6564, 0.7912], ["O", 0.6596, 0.9953, 0.8641], ["O", 0.6397, 0.6107, 0.5536], ["O", 0.4046, 0.8297, 0.9873], ["Si", 0.2696, 0.2181, 0.6814], ["O", 0.501, 0.7338, 0.6961], ["O", 0.5872, 0.8386, 0.5676], ["O", 0.6405, 0.7574, 0.7535], ["O", 0.9441, 0.3176, 0.953], ["O", 0.9043, 0.6645, 0.657], ["O", 0.3988, 0.5434, 0.6796], ["O", 0.6343, 0.4837, 0.7339], ["O", 0.7888, 0.5509, 0.8802], ["Si", 0.6008, 0.3083, 0.9096], ["Zr", 0.4741, 0.5663, 0.7379], ["O", 0.0831, 0.5623, 0.6877], ["O", 0.1476, 0.7916, 0.7661], ["O", 0.5561, 0.2484, 0.9507], ["O", 0.1517, 0.6011, 0.542], ["O", 0.7012, 0.2344, 0.5531], ["O", 0.3528, 0.3729, 0.9852], ["O", 0.1827, 0.6455, 0.9097], ["O", 0.587, 0.673, 0.9898], ["Si", 0.4371, 0.4911, 0.9018], ["O", 0.9923, 0.0841, 0.7573], ["Si", 0.1803, 0.1025, 0.4999], ["O", 0.9194, 0.4367, 0.6497], ["O", 0.7514, 0.3579, 0.6902], ["O", 0.9485, 0.8652, 0.748], ["Si", 0.2783, 0.3544, 0.9443], ["O", 0.042, 0.9994, 0.8384], ["O", 0.998, 0.0987, 0.6151], ["O", 0.2761, 0.2258, 0.73], ["O", 0.2485, 0.7032, 0.8391], ["O", 0.7895, 0.4334, 0.5396], ["O", 0.3539, 0.7902, 0.9007], ["O", 0.2895, 0.025, 0.4901], ["O", 0.1322, 0.6168, 0.9885], ["O", 0.0605, 0.0468, 0.4834], ["O", 0.3563, 0.2355, 0.584], ["O", 0.6403, 0.4143, 0.5951], ["Si", 0.4362, 0.1551, 0.6131], ["Zr", 0.3651, 0.7038, 0.6503], ["Si", 0.9051, 0.8271, 0.9358], ["Si", 0.7398, 0.4896, 0.7035], ["O", 0.3256, 0.1436, 0.8836], ["Si", 0.8024, 0.298, 0.527], ["O", 0.9915, 0.0083, 0.6858], ["O", 0.9427, 0.9265, 0.9051], ["O", 0.5563, 0.8983, 0.9274], ["Si", 0.8526, 0.3194, 0.6591], ["Si", 0.0623, 0.9609, 0.8834], ["O", 0.8571, 0.5188, 0.7253], ["O", 0.718, 0.0478, 0.942], ["Si", 0.0634, 0.62, 0.5065], ["Zr", 0.8296, 0.6818, 0.8412], ["O", 0.1185, 0.0701, 0.9055], ["O", 0.2697, 0.6263, 0.6093], ["Zr", 0.3096, 0.5664, 0.8163], ["O", 0.6597, 0.0314, 0.7866], ["O", 0.4714, 0.5574, 0.4781], ["O", 0.4637, 0.0317, 0.5944], ["Zr", 0.1044, 0.1035, 0.7987], ["O", 0.9768, 0.3938, 0.8593], ["O", 0.576, 0.4136, 0.521], ["O", 0.0513, 0.569, 0.6095], ["O", 0.5614, 0.4404, 0.9107], ["Si", 0.2334, 0.7507, 0.8838], ["Si", 0.7351, 0.6258, 0.9167], ["O", 0.3606, 0.4182, 0.5354], ["Si", 0.5789, 0.7524, 0.7969], ["O", 0.7452, 0.7251, 0.607], ["Si", 0.4211, 0.1858, 0.8519], ["Si", 0.7708, 0.6913, 0.6526], ["O", 0.6136, 0.6767, 0.9089], ["O", 0.5287, 0.2475, 0.8731]]}, "structure_after_r2scan": {"lattice_angstrom": [[11.814, 0.0, 0.0], [0.0, 11.814, 0.0], [0.0, 0.0, 33.629]], "sites_fractional": [["Ga", 0.9922, 0.9801, 0.4406], ["Ga", 0.2886, 0.2729, 0.4406], ["Ga", 0.0335, 0.5027, 0.4396], ["Ga", 0.2273, 0.7419, 0.4389], ["Ga", 0.5298, 0.0086, 0.4393], ["Ga", 0.7113, 0.2259, 0.4405], ["Ga", 0.4803, 0.4862, 0.4274], ["Ga", 0.7865, 0.7916, 0.4295], ["As", 0.1428, 0.3761, 0.3967], ["Sb", 0.3792, 0.1177, 0.3962], ["As", 0.1179, 0.8709, 0.3952], ["Sb", 0.3675, 0.6373, 0.3914], ["As", 0.6231, 0.3701, 0.394], ["Sb", 0.8755, 0.1281, 0.3989], ["As", 0.636, 0.8828, 0.3925], ["Sb", 0.8773, 0.6129, 0.3979], ["Ga", 0.0129, 0.2499, 0.3537], ["Ga", 0.238, 0.0003, 0.3524], ["Ga", 0.0051, 0.7455, 0.3514], ["Ga", 0.2411, 0.5036, 0.3496], ["Ga", 0.5057, 0.2456, 0.351], ["Ga", 0.7514, 0.0097, 0.35], ["Ga", 0.5159, 0.7535, 0.3507], ["Ga", 0.737, 0.4974, 0.3514], ["As", 0.125, 0.125, 0.3074], ["Sb", 0.375, 0.375, 0.3074], ["As", 0.125, 0.625, 0.3074], ["Sb", 0.375, 0.875, 0.3074], ["As", 0.625, 0.125, 0.3074], ["Sb", 0.875, 0.375, 0.3074], ["As", 0.625, 0.625, 0.3074], ["Sb", 0.875, 0.875, 0.3074], ["Ga", 0.0087, 0.0, 0.2635], ["Ga", 0.2413, 0.25, 0.2635], ["Ga", 0.0087, 0.5, 0.2635], ["Ga", 0.2413, 0.75, 0.2635], ["Ga", 0.5087, 0.0, 0.2635], ["Ga", 0.7413, 0.25, 0.2635], ["Ga", 0.5087, 0.5, 0.2635], ["Ga", 0.7413, 0.75, 0.2635], ["As", 0.125, 0.375, 0.2196], ["Sb", 0.375, 0.125, 0.2196], ["As", 0.125, 0.875, 0.2196], ["Sb", 0.375, 0.625, 0.2196], ["As", 0.625, 0.375, 0.2196], ["Sb", 0.875, 0.125, 0.2196], ["As", 0.625, 0.875, 0.2196], ["Sb", 0.875, 0.625, 0.2196], ["Ga", 0.0087, 0.25, 0.1756], ["Ga", 0.2413, 0.0, 0.1756], ["Ga", 0.0087, 0.75, 0.1756], ["Ga", 0.2413, 0.5, 0.1756], ["Ga", 0.5087, 0.25, 0.1756], ["Ga", 0.7413, 0.0, 0.1756], ["Ga", 0.5087, 0.75, 0.1756], ["Ga", 0.7413, 0.5, 0.1756], ["As", 0.125, 0.125, 0.1317], ["Sb", 0.375, 0.375, 0.1317], ["As", 0.125, 0.625, 0.1317], ["Sb", 0.375, 0.875, 0.1317], ["As", 0.625, 0.125, 0.1317], ["Sb", 0.875, 0.375, 0.1317], ["As", 0.625, 0.625, 0.1317], ["Sb", 0.875, 0.875, 0.1317], ["Ga", 0.0112, 0.9994, 0.0845], ["Ga", 0.2439, 0.24, 0.0864], ["Ga", 0.0013, 0.5043, 0.0881], ["Ga", 0.2365, 0.7512, 0.0896], ["Ga", 0.5081, 0.0084, 0.0888], ["Ga", 0.7406, 0.25, 0.0847], ["Ga", 0.5117, 0.4958, 0.0902], ["Ga", 0.7454, 0.7511, 0.0881], ["As", 0.1163, 0.3697, 0.0471], ["Sb", 0.3812, 0.1195, 0.039], ["As", 0.1416, 0.8742, 0.0405], ["Sb", 0.3658, 0.6138, 0.0516], ["As", 0.6189, 0.3859, 0.0411], ["Sb", 0.8687, 0.1185, 0.0364], ["As", 0.6353, 0.892, 0.0481], ["Sb", 0.8701, 0.6268, 0.0414], ["Ga", 0.9836, 0.2764, 0.0001], ["Ga", 0.3106, 0.9414, 0.9958], ["Ga", 0.0362, 0.7286, 0.004], ["Ga", 0.238, 0.49, 0.0067], ["Ga", 0.4843, 0.2813, 0.9975], ["Ga", 0.7474, 0.9803, 0.9896], ["Ga", 0.5056, 0.7564, 0.0226], ["Ga", 0.6895, 0.5516, 0.0012], ["O", 0.9257, 0.9342, 0.5408], ["O", 0.1744, 0.4359, 0.951], ["O", 0.7754, 0.7697, 0.5276], ["Si", 0.3342, 0.3616, 0.5782], ["Si", 0.9935, 0.5486, 0.6507], ["Zr", 0.1708, 0.665, 0.7232], ["O", 0.523, 0.8607, 0.8098], ["O", 0.9523, 0.7676, 0.8171], ["O", 0.621, 0.116, 0.4582], ["O", 0.7836, 0.2616, 0.6223], ["Si", 0.6685, 0.2735, 0.5962], ["Si", 0.6853, 0.7334, 0.5623], ["O", 0.9208, 0.2278, 0.5385], ["Si", 0.4708, 0.8902, 0.5799], ["O", 0.2716, 0.8028, 0.4844], ["O", 0.8377, 0.5595, 0.8003], ["O", 0.729, 0.2994, 0.9024], ["O", 0.6557, 0.1588, 0.7195], ["O", 0.1493, 0.1462, 0.6696], ["O", 0.0884, 0.2404, 0.8111], ["Si", 0.1731, 0.5455, 0.5853], ["O", 0.7907, 0.2915, 0.4791], ["O", 0.7202, 0.7781, 0.6795], ["Si", 0.3424, 0.1736, 0.77], ["Si", 0.0536, 0.3704, 0.8188], ["Si", 0.6676, 0.0311, 0.7348], ["O", 0.6792, 0.7228, 0.8276], ["O", 0.2066, 0.4103, 0.5836], ["Si", 0.5737, 0.9842, 0.82], ["O", 0.8168, 0.7244, 0.9085], ["O", 0.3534, 0.2402, 0.8144], ["O", 0.2528, 0.7515, 0.6833], ["Zr", 0.5606, 0.295, 0.7302], ["O", 0.9919, 0.7287, 0.5141], ["Si", 0.2384, 0.095, 0.92], ["O", 0.938, 0.215, 0.6756], ["Zr", 0.8755, 0.3942, 0.9061], ["O", 0.2733, 0.3379, 0.6656], ["O", 0.293, 0.5865, 0.7531], ["O", 0.4336, 0.8142, 0.6172], ["O", 0.4011, 0.5676, 0.9352], ["O", 0.2165, 0.2143, 0.9445], ["O", 0.1282, 0.632, 0.4597], ["Si", 0.0191, 0.1115, 0.6602], ["Si", 0.6651, 0.4694, 0.55], ["O", 0.7948, 0.9954, 0.7242], ["O", 0.99, 0.4142, 0.7776], ["O", 0.7527, 0.5265, 0.952], ["O", 0.588, 0.9338, 0.7133], ["O", 0.9949, 0.5047, 0.4921], ["Si", 0.1038, 0.5575, 0.9395], ["Si", 0.3568, 0.9017, 0.4975], ["O", 0.4666, 0.0593, 0.8313], ["O", 0.1392, 0.8346, 0.8837], ["O", 0.37, 0.1407, 0.6548], ["Zr", 0.4699, 0.7264, 0.9341], ["Si", 0.4569, 0.4346, 0.5003], ["O", 0.2997, 0.0043, 0.9474], ["O", 0.4447, 0.4117, 0.7591], ["Si", 0.9219, 0.526, 0.7652], ["O", 0.9802, 0.5252, 0.9263], ["O", 0.7104, 0.563, 0.6641], ["O", 0.0095, 0.6329, 0.7588], ["O", 0.4116, 0.422, 0.6123], ["O", 0.5633, 0.2051, 0.615], ["O", 0.3811, 0.8826, 0.5442], ["Si", 0.6368, 0.9706, 0.9074], ["Zr", 0.9933, 0.0861, 0.5556], ["O", 0.8807, 0.8688, 0.4663], ["Si", 0.8954, 0.8258, 0.5148], ["O", 0.8226, 0.8574, 0.9716], ["O", 0.4106, 0.5183, 0.8563], ["O", 0.1556, 0.1053, 0.546], ["O", 0.4712, 0.171, 0.7554], ["O", 0.414, 0.3589, 0.46], ["O", 0.1667, 0.4482, 0.8229], ["O", 0.0084, 0.7558, 0.9518], ["O", 0.4737, 0.9044, 0.4729], ["O", 0.4926, 0.3358, 0.6798], ["O", 0.2658, 0.0642, 0.7814], ["Si", 0.007, 0.7696, 0.7734], ["Si", 0.9267, 0.9705, 0.7256], ["O", 0.3414, 0.3661, 0.9051], ["Si", 0.6107, 0.7983, 0.7083], ["O", 0.2031, 0.2247, 0.481], ["Si", 0.3912, 0.4064, 0.6593], ["O", 0.4836, 0.6452, 0.7902], ["O", 0.6549, 0.9875, 0.861], ["O", 0.6428, 0.6053, 0.551], ["O", 0.4047, 0.8186, 0.985], ["Si", 0.2683, 0.2057, 0.6802], ["O", 0.5039, 0.7185, 0.695], ["O", 0.5909, 0.8332, 0.5645], ["O", 0.6426, 0.7498, 0.7526], ["O", 0.9385, 0.3071, 0.952], ["O", 0.9053, 0.6559, 0.6539], ["O", 0.3923, 0.5326, 0.6792], ["O", 0.6298, 0.4776, 0.7309], ["O", 0.7841, 0.5375, 0.8784], ["Si", 0.5939, 0.2953, 0.9092], ["Zr", 0.4701, 0.5593, 0.7371], ["O", 0.0853, 0.5618, 0.6858], ["O", 0.1371, 0.794, 0.7625], ["O", 0.552, 0.2415, 0.9515], ["O", 0.1551, 0.5945, 0.5403], ["O", 0.7044, 0.2289, 0.5521], ["O", 0.3456, 0.3627, 0.9849], ["O", 0.1752, 0.6249, 0.907], ["O", 0.5857, 0.6637, 0.9882], ["Si", 0.4281, 0.4762, 0.901], ["O", 0.9929, 0.0528, 0.7557], ["Si", 0.1838, 0.1001, 0.499], ["O", 0.9251, 0.4277, 0.6503], ["O", 0.7562, 0.3505, 0.6909], ["O", 0.9336, 0.8398, 0.7411], ["Si", 0.271, 0.3387, 0.9442], ["O", 0.0446, 0.9883, 0.8388], ["O", 0.9996, 0.0922, 0.6134], ["O", 0.2778, 0.216, 0.7286], ["O", 0.2363, 0.6828, 0.8359], ["O", 0.7931, 0.4282, 0.5393], ["O", 0.347, 0.7686, 0.8976], ["O", 0.2935, 0.0231, 0.4895], ["O", 0.1294, 0.6047, 0.986], ["O", 0.0641, 0.0437, 0.4826], ["O", 0.3593, 0.2263, 0.5826], ["O", 0.6372, 0.4085, 0.5924], ["Si", 0.4386, 0.1463, 0.612], ["Zr", 0.3674, 0.6931, 0.6486], ["Si", 0.8968, 0.8146, 0.9346], ["Si", 0.7384, 0.4833, 0.7019], ["O", 0.3138, 0.1282, 0.8815], ["Si", 0.8056, 0.2933, 0.5262], ["O", 0.9844, 0.9941, 0.6825], ["O", 0.9353, 0.9099, 0.9024], ["O", 0.5516, 0.8813, 0.9221], ["Si", 0.855, 0.3119, 0.659], ["Si", 0.0586, 0.9436, 0.8833], ["O", 0.8522, 0.5212, 0.7244], ["O", 0.7058, 0.0382, 0.9395], ["Si", 0.0668, 0.6162, 0.505], ["Zr", 0.8282, 0.6738, 0.841], ["O", 0.114, 0.0473, 0.9086], ["O", 0.2706, 0.6167, 0.6079], ["Zr", 0.3003, 0.5451, 0.814], ["O", 0.6516, 0.0248, 0.7835], ["O", 0.4692, 0.554, 0.4773], ["O", 0.4679, 0.0223, 0.5942], ["Zr", 0.1047, 0.0831, 0.7963], ["O", 0.9696, 0.3757, 0.8572], ["O", 0.5824, 0.4094, 0.5171], ["O", 0.0529, 0.5576, 0.6075], ["O", 0.5539, 0.4269, 0.9077], ["Si", 0.2258, 0.73, 0.881], ["Si", 0.728, 0.6097, 0.915], ["O", 0.3684, 0.41, 0.5349], ["Si", 0.5789, 0.7426, 0.7957], ["O", 0.7446, 0.7191, 0.6053], ["Si", 0.4128, 0.1718, 0.8514], ["Si", 0.7716, 0.6815, 0.6503], ["O", 0.606, 0.6589, 0.907], ["O", 0.5205, 0.2292, 0.8741]]}, "definitions": "The barrier for holes is the channel's valence edge less the insulator's, and that for electrons is the insulator's conduction edge less the channel's. By our own rule, the glass's valence edge passes over one filled level for every 20 anions, which in oxides usually puts it 0.2 to 0.7 eV under the highest, and with nitrogen can put it further. Its conduction edge passes over up to as many empty levels that are spread over fewer than ten atoms.", "run_times": ["r²SCAN and HSE06 on the channel's crystal in our DFT code (8 atoms): 91 s on 16 vCPUs (AMD EPYC).", "melt, quench and vibrations of the glass with PET-MAD, 6 runs (105 atoms): 2,096 to 2,919 s each on 4 vCPUs (AMD EPYC).", "r²SCAN relaxation of the glass in our DFT code, 6 runs (105 atoms): 147 to 298 s each on 16 vCPUs (AMD EPYC, Intel Xeon).", "levels of the glass in our DFT code, once with HSE06 and twice with dielectric-dependent PBE0, 6 runs (105 atoms): 172 to 448 s each on 16 vCPUs (AMD EPYC, Intel Xeon).", "melt and quench of the insulator on the channel with PET-MAD, 10 runs (250 atoms): 968 to 1,474 s each on 16 vCPUs (AMD EPYC).", "r²SCAN relaxation of the stack in our DFT code, 10 runs (250 atoms): 238 to 659 s each on 16 vCPUs (AMD EPYC, Intel Xeon)."]}